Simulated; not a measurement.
{"formula": "ScVO4", "space_group": "I4_1/amd", "property": "Bader charges", "method": {"name": "r²SCAN, with Bader's analysis of the density", "program": "our DFT code", "known_error": "In our tests on over 100 crystals, our DFT code's and VASP's mean charges of an element differed by 0.01 e in the median, and by about 0.3 e at most, in perchlorates, where our DFT code's match a calculation with all the electrons."}, "notes": ["A Bader charge is not an oxidation state: in a salt it's usually smaller, and in an alloy it also counts how the atoms share the space.", "Our own script averages the atoms' charges, and gives any maximum of the density on a bond between two like atoms of a non-metal or metalloid to those atoms.", "The remaining notes are on the crystal's structure and ground state.", "In our tests on thirteen oxides of pentavalent V, the gap in r²SCAN was from 13% narrower than the measured one to 30% wider, and more often wider."], "values": {"mean_charges_e": {"Sc": 2.18, "V": 2.27, "O": -1.11}, "mean_basin_volumes_Å3": {"Sc": 8.4, "V": 7.3, "O": 13.7}}, "structure": {"origin_choice": 2, "cell": {"a": 6.78, "c": 6.118}, "sites": [["Sc", "4a", 0, 0.75, 0.125], ["V", "4b", 0, 0.25, 0.375], ["O", "16h", 0, 0.0571, 0.197]], "relaxed_in": "r²SCAN", "starting_structure": "a measured one from the Crystallography Open Database"}, "ground_state": {"method": "r²SCAN", "program": "our DFT code", "energy_above_hull_meV_per_atom": 0, "magnetic_order": "none"}, "run_times": {"this_property": ["Our DFT code, r²SCAN single point with Bader charges (12 atoms, 256 k-points): 13 s on 4 vCPUs (Intel Xeon)."]}}